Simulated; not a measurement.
{"formula": "Y2MnO2Se2", "space_group": "Cmc2_1", "property": "refractive index and optical absorption", "method": {"name": "r²SCAN by independent particles, moved to HSE06's gap, without excitons, local fields, phonons or spin–orbit coupling", "program": "dft", "known_error": "We have no test on magnets, and in our tests on 54 other crystals with direct gaps over 1.2 eV, it missed the refractive index measured below the gap by 3% on average."}, "notes": ["In a magnet one shift for all transitions is crude, and those within an ion's own shell, which colour many such crystals, are missing.", "The onsets share the error of HSE06's gap. In our tests on 44 magnetic insulators of 3d metals, HSE06 missed the measured gap, mostly an edge of absorption, by 0.7 eV on average, and was usually too wide.", "The remaining notes are on the crystal's structure and ground state.", "r²SCAN can choose the wrong magnetic order, or give one to a crystal that really has none."], "caution": "The crystal's structure or ground state is in some doubt; see the notes after the results.", "values": {"refractive_index_at_long_wavelengths": 2.43, "electronic_permittivity": 5.92, "refractive_index_at_589_nm": 2.59, "refractive_index_at_589_nm_by_polarisation": {"along a": 2.61, "along b": 2.68, "along c": 2.48}, "birefringence_at_long_wavelengths": 0.127, "birefringence_at_589_nm": 0.198, "abbe_number": null, "onset_of_direct_absorption_at_1_per_μm_eV": 2.74, "onset_above_band_gap_eV": 0.08, "onset_of_direct_absorption_at_10_per_μm_eV": 2.79, "direct_absorption_at_589_nm_per_μm": 0, "efficiency_of_an_ideal_solar_cell_0.5_μm_thick_by_direct_absorption_percent": 7.8}, "structure": {"cell": {"a": 3.815, "b": 15.954, "c": 16.955}, "sites": [["Y", "4a", 0, 0.0788, 0], ["Y", "4a", 0, 0.0792, 0.3333], ["Y", "4a", 0, 0.2321, 0.5031], ["Y", "4a", 0, 0.2357, 0.8299], ["Mn", "4a", 0, 0.3632, 0.6657], ["Mn", "4a", 0, 0.4145, 0.1919], ["O", "4a", 0, 0.2109, 0.96], ["O", "4a", 0, 0.2105, 0.372], ["O", "4a", 0, 0.3691, 0.7832], ["O", "4a", 0, 0.3685, 0.548], ["Se", "4a", 0, 0.012, 0.1644], ["Se", "4a", 0, 0.2632, 0.1635], ["Se", "4a", 0, 0.4189, 0.3435], ["Se", "4a", 0, 0.4237, 0.9811]], "relaxed_in": "r²SCAN", "starting_structure": "a guess, made by putting other elements into another crystal's structure, and relaxing or resizing it with learned potentials"}, "ground_state": {"method": "r²SCAN", "program": "dft", "energy_above_hull_meV_per_atom": 58, "magnetic_order": "antiferromagnetic"}, "notes_on_the_results": {"notes": ["Every transition is moved up by 0.88 eV, which makes the least direct gap 2.72 eV, as in HSE06. The band gap in HSE06 is 2.66 eV, and without phonons nothing is absorbed between the two.", "The transition across r²SCAN's least direct gap, at Γ, is forbidden or nearly so: its Kane energy 2|p|²/m is under 0.01 eV. The first transition at that point whose mean Kane energy is 1 eV or more lies 0.42 eV higher. But absorption is strong just above that gap, so the transition across the least direct gap doesn't describe the edge.", "The polarisations' onsets lie close together: their spread, from where one reaches 1 per μm to where all do, is 0.03 eV.", "Up to 10 eV, the mean ε₂, smoothed by 0.1 eV, has peaks of 1.5 at 2.9 eV and 7.7 at 7.1 eV.", "The mean index rises by 0.1782 from 656 to 486 nm, for an Abbe number of 8.9, which doesn't count, since the crystal absorbs at or near those wavelengths.", "Sunlight (AM1.5G) offers 4.4 mA/cm² above the band gap of 2.66 eV, of which a film 500 nm thick on a mirror, with no reflection at its front, absorbs 3.6 by direct transitions. With only the radiative loss of a perfect absorber with that gap, a film's efficiency would be 7.8%.", "The remaining notes are on the crystal's structure and ground state.", "Another structure of this formula, one built by analogy with a form of Ce₂MnO₂Se₂, in space group P-4m2, lies 40 meV per atom below the crystal.", "Without a U, the gap in r²SCAN of a compound with moments on an open d shell can be several times too narrow."]}, "run_times": {"this_property": ["HSE06 single point with band energies (28 atoms, 20 k-points, bands at 6 k-points, spin-polarised): 2.5 min on 32 vCPUs (Intel Xeon).", "r²SCAN single point with independent-particle optics (28 atoms, 80 k-points, 40-point k-mesh for the optics, 324 bands, k·p interpolation between the k-points, spin-polarised): 4.8 min on 16 vCPUs (Intel Xeon).", "r²SCAN single point with independent-particle optics (28 atoms, 80 k-points, 1 k-point for the optics, 104 empty bands, spin-polarised): 2.3 min on 16 vCPUs (Intel Xeon).", "Together these used 3.2 vCPU-hours."]}}